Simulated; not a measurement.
{"formula": "MgAl2O4", "space_group": "Cmcm", "property": "relaxed structure and formation energy", "method": {"name": "r²SCAN", "program": "dft", "known_error": "On oxides and halides in our tests, it missed measured formation enthalpies by 0.07 eV per atom and volumes by 1% on average. Its competing phases and elements may have used one too. Put on one zero, their energies agreed within 0.13 meV per atom in nine of ten, but about one magnetic run in fifty ended in another state."}, "notes": ["A learned potential took the relaxation's first steps, and DFT finished it. No distortion of lower symmetry was looked for, except any that an order of spins or orbitals brings, so the crystal may be unstable against one.", "The hull is built from a list of measured and predicted phases of these elements, in the same method. Most of those were relaxed by a learned potential and then loosely by DFT, which in a few left the potential's cell as it was.", "A label such as O1 counts that element's sites, in the structure's order.", "The formation energy is relative to hcp Mg, fcc Al and O₂ molecules.", "The gap in r²SCAN is typically 20 to 30% too narrow, by our tests."], "structure": {"cell": {"a": 2.775, "b": 9.17, "c": 9.372}, "sites": [["Mg", "4c", 0, 0.1113, 0.25], ["Al", "8f", 0, 0.3656, 0.0731], ["O", "4a", 0, 0, 0], ["O", "4c", 0, 0.4518, 0.25], ["O", "8f", 0, 0.2699, 0.6101]], "relaxed_in": "r²SCAN", "before_relaxation": {"source": "a calculated one from the Open Quantum Materials Database", "space_group": "Cmcm", "cell": {"a": 2.78, "b": 9.19, "c": 9.378}, "sites": [["Mg", "4c", 0, 0.1111, 0.25], ["Al", "8f", 0, 0.3657, 0.0731], ["O", "4a", 0, 0, 0], ["O", "4c", 0, 0.4523, 0.25], ["O", "8f", 0, 0.2705, 0.6109]]}}, "values": {"formation_energy_eV_per_atom": -3.158, "energy_above_hull_meV_per_atom": 97, "cohesive_energy_eV_per_atom": 6.05, "band_gap_eV": 6.16, "gap_is_direct": true, "least_direct_gap_eV": 6.16, "density_g_per_cm3": 3.96, "volume_Å3_per_atom": 8.52, "magnetic_order": "none", "dimensions_of_bonding": 3, "is_polar": false, "nearest_neighbours_Å": {"Al–O": 1.84, "Mg–O": 2.02}, "neighbours": {"Mg": "8 O (2 at 2.02, 4 at 2.20 and 2 at 2.56 Å)", "Al": "6 O at 1.84 to 1.98 Å [AlO₆ octahedron, angles 82 to 97°]", "O1": "4 Al at 1.98 Å and 2 Mg at 2.56 Å", "O2": "2 Al at 1.84 Å and 2 Mg at 2.02 Å", "O3": "3 Al (2 at 1.89 and 1 at 1.93 Å) and 2 Mg at 2.20 Å"}, "shortest_distances_of_other_pairs_Å": {"Mg–Mg": 2.78, "Al–Al": 2.78, "Mg–Al": 2.86}, "lowest_mixture_of_other_formulas": [{"formula": "Mg3Al14O24", "space_group": "Cm", "share_of_atoms": 0.837, "formation_energy_eV_per_atom": -3.26, "structure_is_from": "the Materials Project"}, {"formula": "MgO", "space_group": "Fm-3m", "share_of_atoms": 0.163, "formation_energy_eV_per_atom": -2.973, "structure_is_from": "the Materials Project"}], "energy_above_that_mixture_meV_per_atom": 55}, "measured": ["Measured on MgAl2O4 (Fd-3m): cohesive energy 6.101 eV per atom.", "Measured on MgAl2O4 (spinel, Fd-3m): density 3.6 g/cm³ (298 K).", "Measured on MgAl2O4 (spinel, Fd-3m): density 3.55 g/cm³ (specific gravity of mineral).", "Measured on MgAl2O4 (spinel, Fd-3m): density 3.6 g/cm³ (296 K).", "Measured on MgAl2O4 (Fd-3m): formation enthalpy -2306.2 kJ/mol (298 K).", "Measured on MgAl2O4 (spinel, Fd-3m): formation enthalpy -2300.3 kJ/mol, or -3.4059 eV/atom (298 K, assessed for consistency with phase equilibria).", "Measured on MgAl2O4 (spinel, Fd-3m): formation enthalpy -2300.3 kJ/mol (298 K, internally consistent dataset, optimised value).", "Measured on MgAl2O4 (Fd-3m): volume 9.87 Å³/atom (diffraction).", "Measured on MgAl2O4 (Fd-3m): volume 9.45 Å³/atom (diffraction)."], "notes_on_the_results": {"notes": ["Through its 8 O, Mg shares faces with 2 Mg, edges with 10 Al, and corners with 2 Mg and 4 Al. Through its 6 O, Al shares edges with 5 Mg and 5 Al, and corners with 2 Mg and 3 Al (Al–O–Al 129 to 180°).", "The crystal lies 97 meV per atom above another structure of this formula, a measured one (COD 9005807) in space group Fd-3m. That structure has a formation energy of −3.254 eV per atom and 9.4 Å³ per atom, and is listed with 14 atoms in its primitive cell. On its own mesh of k-points, that structure's gap is 6.2 eV in r²SCAN.", "No moments survive from a start with parallel spins.", "The band gap is direct, at Γ."]}, "run_times": {"relaxation_and_ground_state": ["r²SCAN single point, 2 runs (14 atoms): 9 s (324 k-points) and 10 s (80 k-points, spin-polarised) on 4 vCPUs (AMD EPYC).", "r²SCAN relaxation (14 atoms, 80 k-points, 5 steps): 11 s on 4 vCPUs (AMD EPYC).", "r²SCAN single point with band energies, 2 runs (14 atoms, 80 k-points): 7 s (bands at 11 k-points) and 10 s (bands at 118 k-points) on 4 vCPUs (AMD EPYC).", "Together these used 3.1 vCPU-minutes."]}}